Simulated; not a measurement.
{"formula": "C36H12F4N4", "space_group": "P-1", "property": "spin–orbit splittings at the band edges", "method": {"name": "r²SCAN with spin–orbit coupling", "program": "dft", "known_error": "In our tests on 11 semiconductors with no atom heavier than tellurium, r²SCAN's split-off energies were typically 5% under the measured ones (in Carrier and Wei, arXiv:cond-mat/0403409), while its gaps are usually too narrow, and its spin splittings have had only one test against measurement (Sakano et al., arXiv:1205.3005)."}, "notes": ["The bands, and so the gap, were made self-consistent with spin–orbit coupling, with no atom moved.", "The crystal has an inversion, which with time reversal keeps every level twofold, so no band's spins are split.", "Coordinates of k are in the reciprocal axes of the conventional cell."], "caution": "The crystal's structure or ground state is in some doubt; see the notes after the results.", "structure": {"cell": {"a": 6.888, "b": 8.556, "c": 11.21, "alpha": 109.78, "beta": 105.17, "gamma": 90.19}, "sites": [["C", "2i", 0.0223, 0.1942, 0.2511], ["C", "2i", 0.0432, 0.1184, 0.4448], ["C", "2i", 0.0596, 0.0407, 0.6388], ["C", "2i", 0.0765, 0.9603, 0.8296], ["C", "2i", 0.0868, 0.2366, 0.3896], ["C", "2i", 0.1029, 0.1588, 0.5835], ["C", "2i", 0.1193, 0.0816, 0.7775], ["C", "2i", 0.1944, 0.3932, 0.4756], ["C", "2i", 0.2078, 0.3174, 0.6673], ["C", "2i", 0.221, 0.2417, 0.8589], ["C", "2i", 0.2531, 0.4323, 0.6095], ["C", "2i", 0.2643, 0.3555, 0.8053], ["C", "2i", 0.2848, 0.8073, 0.1238], ["C", "2i", 0.3971, 0.8506, 0.4087], ["C", "2i", 0.3963, 0.9522, 0.2257], ["C", "2i", 0.445, 0.0766, 0.1781], ["C", "2i", 0.4458, 0.8752, 0.5398], ["C", "2i", 0.4476, 0.9746, 0.3599], ["H", "2i", 0.0511, 0.2854, 0.2084], ["H", "2i", 0.1261, 0.9909, 0.9357], ["H", "2i", 0.2279, 0.482, 0.4322], ["H", "2i", 0.2652, 0.2729, 0.965], ["H", "2i", 0.334, 0.5524, 0.6747], ["H", "2i", 0.3412, 0.4776, 0.8689], ["N", "2i", 0.1901, 0.6961, 0.0346], ["N", "2i", 0.4801, 0.1735, 0.1332], ["F", "2i", 0.2977, 0.7058, 0.3238], ["F", "2i", 0.39, 0.7527, 0.5754]], "relaxed_in": "r²SCAN+rVV10", "starting_structure": "a measured one from the Crystallography Open Database"}, "values": {"r²SCAN_gap_without_the_coupling_eV": 0.51, "r²SCAN_gap_with_the_coupling_eV": 0.51, "valence_top_at": "Γ", "conduction_bottom_at": "zone-boundary point k = (0, 0.5, 0)", "valence_spin_splitting_meV": 0, "valence_spin_splitting_coefficient_α_eV_Å": 0, "conduction_spin_splitting_meV": 0, "conduction_spin_splitting_coefficient_α_eV_Å": 0}, "ground_state": {"method": "r²SCAN+rVV10", "program": "dft", "energy_above_hull_meV_per_atom": 357, "magnetic_order": "none"}, "notes_on_the_results": {"notes": ["Without the coupling, neither edge is a threefold level that lies clear of the other bands, so no split-off energy is given.", "The remaining notes are on the crystal's structure and ground state.", "In our tests on crystals of molecules, so narrow a gap in r²SCAN+rVV10 was typically 25 to 40% narrower than HSE06's, which may itself be too narrow."]}, "run_times": {"this_property": ["r²SCAN single point, 2 runs (56 atoms): 8 s (16 k-points) and 19 s (72 k-points) on 16 vCPUs.", "r²SCAN single point with band energies, 2 runs (56 atoms, 48 k-points): 8 s (bands at 14 k-points) and 42 s (bands at 154 k-points) on 16 vCPUs.", "r²SCAN+SOC single point with band energies (56 atoms, 30 k-points, with a search for the band edges over many further k-points): 44 s on 16 vCPUs (Intel Xeon).", "Together these used 32 vCPU-minutes."]}}